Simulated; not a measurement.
{"formula": "Pd2InS3", "space_group": "P-3m1", "property": "plasma frequency and Fermi velocity", "method": {"name": "r²SCAN", "program": "The DFT code and BoltzTraP2 26.3.1", "known_error": "In our tests on 28 metals, its plasma frequencies missed the measured ones by 13% in the median and were mostly too high, most of all in the magnets Fe and FeSn, at 1.7 and 2.6 times the measured."}, "notes": ["BoltzTraP2 interpolated the bands from 677 irreducible k-points. The sums over the Fermi surface are at 300 K, without spin–orbit coupling. The plasma frequency is Drude's, unscreened. All electrons are taken to have one mean free path λ, which isn't calculated. Correlations that make electrons heavier are left out."], "structure": {"cell": {"a": 7.191, "c": 5.098}, "sites": [["Pd", "1a", 0, 0, 0], ["Pd", "3e", 0.5, 0, 0], ["In", "2d", "1/3", "2/3", 0.3901], ["S", "6i", 0.1739, 0.8261, 0.7617]], "relaxed_in": "r²SCAN", "starting_structure": "a calculated one from the Open Quantum Materials Database"}, "values": {"plasma_frequency_eV": 2.69, "rms_fermi_velocity_1e5_m_per_s": 3.7, "resistivity_times_mean_free_path_1e-16_ohm_m2": 28.3, "lowest_plasma_frequency_eV": 2.0, "highest_plasma_frequency_eV": 2.98, "resistivity_times_mean_free_path_along_best_axis_1e-16_ohm_m2": 23.3, "resistivity_times_mean_free_path_along_worst_axis_1e-16_ohm_m2": 49.1}, "ground_state": {"method": "r²SCAN", "program": "dft", "energy_above_hull_meV_per_atom": 125, "magnetic_order": "none"}, "notes_on_the_results": {"notes": ["The plasma frequency is 2.98 eV in the ab plane and 2.00 along c, with a root mean square of 2.69. On their own k-mesh, these sums have 0.39 states per eV and atom at the Fermi level.", "The resistivity times λ is 23.3 × 10⁻¹⁶ Ω m² in the ab plane and 49.1 along c, with a harmonic mean of 28.3."]}, "run_times": {"this_property": ["r²SCAN single point with band energies, 7 runs (12 atoms, 243 k-points): from 7 s (bands at 53 k-points) to 18 s (bands at 320 k-points) on 16 vCPUs (AMD EPYC), summing to 91 s.", "BoltzTraP2, band interpolation and Boltzmann transport, 4 runs (12 atoms, 4 bands): from 4 s (53 irreducible k-points) to 5 s (677 irreducible k-points) on 4 vCPUs (Intel Xeon), summing to 18 s.", "Together these used 25 vCPU-minutes."]}}